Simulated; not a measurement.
{"formula": "Rb2Nb3O5Cl7", "space_group": "C2/c", "property": "band gap under pressure", "method": {"name": "r²SCAN, from cells of slightly less and more volume with the shape and atoms relaxed, at 0 K", "program": "dft", "known_error": "In our tests of r²SCAN on nine mostly stiff crystals without moments, the gap's dE/d ln V was on average 1.0 eV from the measured one and its dE/dP 7 meV per GPa, though a soft crystal's error per GPa can be many times that."}, "notes": ["The remaining notes are on the crystal's structure and ground state.", "The gap in r²SCAN is typically 20 to 30% too narrow, by our tests."], "caution": "Some of these results are doubtful; see the notes after them.", "structure": {"cell": {"a": 17.06, "b": 8.87, "c": 11.129, "beta": 110.92}, "sites": [["Rb", "8f", 0.2005, 0.0429, 0.356], ["Nb", "4e", 0, 0.465, 0.25], ["Nb", "8f", 0.0025, 0.2122, 0.9749], ["O", "4a", 0, 0, 0], ["O", "8f", 0.0012, 0.2873, 0.1229], ["O", "8f", 0.0009, 0.3976, 0.875], ["Cl", "4e", 0, 0.909, 0.25], ["Cl", "8f", 0.1499, 0.21, 0.6219], ["Cl", "8f", 0.1497, 0.4336, 0.3315], ["Cl", "8f", 0.1536, 0.2112, 0.0442]], "relaxed_in": "r²SCAN", "starting_structure": "a calculated one from the Materials Project"}, "values": {"gap_slope_with_pressure_meV_per_GPa": 30.2, "gap_slope_with_log_volume_eV": -0.85, "least_direct_gap_slope_with_log_volume_eV": -0.85, "hydrostatic_bulk_modulus_GPa": 28.2}, "ground_state": {"method": "r²SCAN", "program": "dft", "energy_above_hull_meV_per_atom": 0, "band_gap_eV": 2.84, "magnetic_order": "none"}, "notes_on_the_results": {"notes": ["With 2% less and more volume (steps of 0.02 in ln V), and the shape and atoms relaxed, the pressure changes by +0.61 and −0.52 GPa, which is a bulk modulus of 28.2 GPa. Each 1% of volume changes a by 0.56%, b by 0.12% and c by 0.20%, and the angles too.", "The r²SCAN gap changes by +19 meV when squeezed and by −15 meV when stretched, so dE/d ln V is −0.85 eV and dE/dP is 30.2 meV per GPa.", "The gap stays direct, so the least direct gap has nearly the same slope.", "A slope of under 1 eV in the volume is within the method's error, so even its sign is unsure."]}, "run_times": {"this_property": ["r²SCAN relaxation in a fixed cell, 9 runs (34 atoms, 60 k-points): from 23 s (1 step) to 72 s (7 steps) on 16 vCPUs (AMD EPYC), summing to 7.2 min.", "r²SCAN single point with band energies, 3 runs (34 atoms, 15 k-points, bands at 30 k-points): 17 to 19 s each on 16 vCPUs (AMD EPYC), summing to 55 s.", "Together these used 2.2 vCPU-hours."]}}